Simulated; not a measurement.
{"formula": "C10H8N2O6V2Zn", "space_group": "P-1", "property": "Bader charges", "method": {"name": "r²SCAN+rVV10, with Bader's analysis of the density", "program": "our DFT code", "known_error": "In our tests on over 100 crystals, our DFT code's and VASP's mean charges of an element differed by 0.01 e in the median, and by about 0.3 e at most, in perchlorates, where our DFT code's match a calculation with all the electrons."}, "notes": ["Sites are numbered by element in the order of the structure's list, and are given only where an element's atoms differ by 0.05 e or more.", "A Bader charge is not an oxidation state: in a salt it's usually smaller, and in an alloy it also counts how the atoms share the space.", "Our own script averages the atoms' charges, and gives any maximum of the density on a bond between two like atoms of a non-metal or metalloid to those atoms.", "The remaining notes are on the crystal's structure and ground state.", "The gap in r²SCAN+rVV10 is typically 20 to 30% too narrow, by our tests."], "values": {"mean_charges_e": {"N": -1.35, "H": 0.11, "Zn": 1.38, "V": 2.26, "C": 0.2, "O": -1.02}, "charges_of_unlike_sites_e": {"H1": 0.11, "H2": 0.11, "H3": 0.11, "H4": 0.13, "H5": 0.12, "H6": 0.11, "H7": 0.12, "H8": 0.08, "C1": 0.51, "C2": -0.01, "C3": -0.03, "C4": 0.54, "C5": -0.02, "C6": 0.51, "C7": 0.54, "C8": -0.02, "C9": 0.0, "C10": -0.02, "O1": -1.0, "O2": -1.01, "O3": -1.09, "O4": -1.02, "O5": -0.89, "O6": -1.11}, "mean_basin_volumes_Å3": {"N": 12.8, "H": 5.6, "Zn": 10.0, "V": 7.8, "C": 10.2, "O": 17.5}}, "structure": {"cell": {"a": 7.986, "b": 8.084, "c": 10.214, "alpha": 72.06, "beta": 84.24, "gamma": 76.42}, "sites": [["N", "2i", 0.0905, 0.2618, 0.0742], ["N", "2i", 0.1227, 0.9284, 0.7672], ["H", "2i", 0.0801, 0.4172, 0.6782], ["H", "2i", 0.1344, 0.748, 0.1834], ["H", "2i", 0.1904, 0.069, 0.5717], ["H", "2i", 0.3019, 0.3736, 0.0576], ["H", "2i", 0.3048, 0.4804, 0.8022], ["H", "2i", 0.3457, 0.8108, 0.0556], ["H", "2i", 0.4668, 0.1046, 0.6424], ["H", "2i", 0.455, 0.0264, 0.1124], ["Zn", "2i", 0.0938, 0.1423, 0.2844], ["V", "2i", 0.2344, 0.7269, 0.4764], ["V", "2i", 0.3785, 0.3891, 0.3463], ["C", "2i", 0.0329, 0.7691, 0.9904], ["C", "2i", 0.0381, 0.7167, 0.1332], ["C", "2i", 0.0832, 0.3744, 0.7897], ["C", "2i", 0.1606, 0.8608, 0.9008], ["C", "2i", 0.2071, 0.4099, 0.8572], ["C", "2i", 0.2075, 0.3497, -0.0001], ["C", "2i", 0.2291, 0.0152, 0.6779], ["C", "2i", 0.3128, 0.8746, 0.9488], ["C", "2i", 0.3814, 0.0365, 0.7176], ["C", "2i", 0.4239, 0.9632, 0.855], ["O", "2i", 0.0599, 0.7734, 0.571], ["O", "2i", 0.2305, 0.8913, 0.3301], ["O", "2i", 0.2388, 0.5243, 0.4418], ["O", "2i", 0.2824, 0.234, 0.3325], ["O", "2i", 0.4179, 0.513, 0.1946], ["O", "2i", 0.4223, 0.7046, 0.5637]], "relaxed_in": "r²SCAN+rVV10", "starting_structure": "a measured one from the Crystallography Open Database"}, "ground_state": {"method": "r²SCAN+rVV10", "program": "our DFT code", "energy_above_hull_meV_per_atom": 163, "magnetic_order": "none"}, "run_times": {"this_property": ["Our DFT code, r²SCAN+rVV10 single point with Bader charges (58 atoms, 75 k-points): 61 s on 16 vCPUs (AMD EPYC)."]}}